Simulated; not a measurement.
{"formula": "In4As3P", "space_group": "P-43m", "property": "Seebeck coefficient against doping and temperature", "of": {"carriers": "holes"}, "method": {"name": "Boltzmann equation at a constant relaxation time, on r²SCAN's bands with spin–orbit coupling and without rVV10", "program": "The DFT code and BoltzTraP2 26.3.1", "known_error": "In our tests on 18 doped crystals with gaps under 1 eV in r²SCAN, it missed 76 measured coefficients by 24 μV/K in the median, and nine in ten by under 100."}, "notes": ["BoltzTraP2 interpolated the bands from 107 k-points that symmetry leaves distinct, and misses further points near the edges by about 1 meV.", "The undoped values hang on the gap, and the coefficient above all on the assumption that electrons and holes have the same relaxation time. At 300 K they hold only for a perfect crystal, since a real one's defects can outnumber so few carriers.", "Each mass is that of one parabolic band with as many holes and the same conductivity or Seebeck coefficient. Those are of the holes alone, and count the undoped crystal's own among them.", "While one sign of carrier conducts, the coefficient depends on how the relaxation time changes with energy, and not on its length. The second set of values has scattering in proportion to the density of states, which in doped crystals missed measurements by more, nearly always falling short, and sometimes had the wrong sign.", "Doping only moves the Fermi level in the static crystal's bands, which is crude at 10²¹ per cm³. Phonon drag and polarons are left out, and whether the crystal can be so doped or so heated isn't calculated."], "caution": "Some of these results are doubtful; see the notes after them.", "structure": {"cell": {"a": 6.032}, "sites": [["In", "4e", 0.246, 0.246, 0.246], ["As", "3c", 0, 0.5, 0.5], ["P", "1a", 0, 0, 0]], "relaxed_in": "r²SCAN+rVV10", "starting_structure": "an ordered model of a disordered alloy, made by putting other elements into a structure from the Materials Project or the Crystallography Open Database and relaxing it with the learned potential PET-OMat"}, "values": {"net_doping_per_cm3": [1e+18, 1e+19, 1e+20, 1e+21], "seebeck_coefficient_microvolt_per_K": {"300 K": [452, 260, 109, 43], "600 K": [136, 364, 196, 81], "900 K": [-88, 295, 258, 115]}, "seebeck_coefficient_with_scattering_by_density_of_states_microvolt_per_K": {"300 K": [325, 198, 57, 22], "600 K": [-280, -135, 111, 42], "900 K": [-138, -232, 18, 60]}, "conductivity_over_relaxation_time_1e18_per_ohm_m_s": {"300 K": [0.057, 0.57, 5.3, 48], "600 K": [0.11, 0.53, 5.1, 48], "900 K": [0.59, 0.64, 5.0, 47]}, "undoped_seebeck_coefficient_microvolt_per_K": {"300 K": -390, "600 K": -190, "900 K": -127}, "undoped_seebeck_coefficient_with_scattering_by_density_of_states_microvolt_per_K": {"300 K": -414, "600 K": -184, "900 K": -118}, "undoped_conductivity_over_relaxation_time_1e18_per_ohm_m_s": {"300 K": 0.0048, "600 K": 0.18, "900 K": 0.71}, "undoped_carriers_of_each_sign_per_cm3": {"300 K": 5200000000000000.0, "600 K": 2.7e+17, "900 K": 1.4e+18}, "fermi_level_below_the_valence_band_top_eV": {"300 K": [-0.07, 0.0, 0.1, 0.34], "600 K": [-0.2, -0.08, 0.07, 0.33], "900 K": [-0.31, -0.18, 0.02, 0.31]}, "conductivity_mass_in_electron_masses": {"300 K": [0.49, 0.5, 0.53, 0.59], "600 K": [0.53, 0.53, 0.55, 0.59], "900 K": [0.56, 0.56, 0.57, 0.6]}, "seebeck_mass_in_electron_masses": {"300 K": [0.73, 0.74, 0.86, 1.4], "600 K": [0.9, 0.91, 1.0, 1.4], "900 K": [1.1, 1.1, 1.1, 1.4]}, "highest_power_factor_over_relaxation_time_1e10_W_per_m_K2_s": {"300 K": 8.8, "600 K": 31, "900 K": 62}, "doping_at_that_power_factor_per_cm3": {"300 K": 9e+20, "600 K": 1e+21, "900 K": 1e+21}, "seebeck_coefficient_at_that_power_factor_microvolt_per_K": {"300 K": 46, "600 K": 82, "900 K": 115}, "with_a_coefficient_of_at_least_100_microvolt_per_K": {"highest_power_factor_over_relaxation_time_1e10_W_per_m_K2_s": {"300 K": 6.4, "600 K": 30}, "doping_at_that_power_factor_per_cm3": {"300 K": 1e+20, "600 K": 6e+20}, "seebeck_coefficient_at_that_power_factor_microvolt_per_K": {"300 K": 100, "600 K": 101}}, "gap_of_these_bands_eV": 0.29}, "ground_state": {"method": "r²SCAN+rVV10", "program": "dft", "energy_above_hull_meV_per_atom": 3, "magnetic_order": "none"}, "notes_on_the_results": {"notes": ["The undoped crystal's own electrons and holes change the coefficient by 10 μV/K or more up to 10¹⁸ per cm³ at 600 K and up to 10¹⁹ at 900 K, and the second set's often at heavier doping and lower temperature too. Those values, of which some even have their sign reversed, hang on the gap, and on giving electrons and holes the same relaxation time. r²SCAN usually makes a gap too narrow. HSE06 gives these bands a gap of 0.57 eV.", "The bands have a gap of 0.29 eV, against a gap of 0.37 eV without spin–orbit coupling.", "Within 0.3 eV of their top, the valence bands have maxima at Γ (one valley, shared by 2 bands) and at Γ (one valley, 0.28 eV lower).", "The highest power factor is sought among the dopings of 10¹⁷ to 10²¹ per cm³ that give the coefficient the carriers' own sign, and leave the Fermi level within 0.5 eV of the gap. At 900 K it is still rising at one of those limits. At 300 and 600 K its coefficient is under 100 μV/K in size, so the carriers' own conduction of heat would leave a poor thermoelectric.", "The remaining notes are on the crystal's structure and ground state.", "In r²SCAN+rVV10, a gap as narrow as this crystal's is often half the real one, or less."]}, "run_times": {"this_property": ["r²SCAN single point, 2 runs (8 atoms): 6 s (54 k-points) and 9 s (256 k-points) on 4 vCPUs (AMD EPYC).", "r²SCAN single point with band energies, 3 runs (8 atoms, 5×5×5 k-mesh): from 6 s (bands at 2 k-points) to 11 s (bands at 36 k-points) on 4 vCPUs (AMD EPYC), summing to 26 s.", "r²SCAN+SOC single point with band energies, 3 runs (8 atoms, 5×5×5 k-mesh): from 9 s (bands at 19 k-points) to 22 s (bands at 51 k-points) on 16 vCPUs (AMD EPYC), summing to 44 s.", "r²SCAN+SOC single point with band energies (8 atoms, 5×5×5 k-mesh, bands at 8 k-points): 19 s on 4 vCPUs (AMD EPYC).", "BoltzTraP2, band interpolation and Boltzmann transport (8 atoms, 18 bands, 107 irreducible k-points): 11 s on 4 vCPUs (AMD EPYC).", "BoltzTraP2, band interpolation and search for valleys (8 atoms, 18 bands, 107 irreducible k-points): 7 s on 4 vCPUs (AMD EPYC).", "Together these used 17 vCPU-minutes."]}}